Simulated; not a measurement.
{"formula": "Li3Au", "space_group": "Fm-3m", "property": "orbital make-up of the electronic states", "method": {"name": "r²SCAN, with Löwdin's projections of the states", "program": "our DFT code", "known_error": "In our tests on 61 crystals, our DFT code and VASP agreed within 0.05 eV on a centre and 1 point on a share nine times in ten, but another choice of orbitals often changes a share by 10 to 60% of itself, and typically moves a centre by 0.1 eV, or by 0.3 for an early metal's d and 0.7 for a metal's p."}, "notes": ["Our DFT code projects the states on free atoms' orbitals, made orthogonal by Löwdin's method, and our own script averages over energy, so counts and shares are approximate.", "A shell's centre is the mean energy of the middle 80% of its filled states, over all its element's atoms, and its marks are the means around their 10% and 90% points. Its count includes its share of the bonds, so a formally empty shell has one too.", "Energies are from the Fermi level, and states are counted down to −12 eV. A shell may have gaps between its marks, so its centre is a mean and needn't be a level. Weight in a distant band can pull a mark far out, and the centre too.", "Densities of states are of both spins, and are converged to about 5%, except beside narrow peaks and in dips. Those at the Fermi level are averaged over about 0.1 eV, so beside a steep edge they take in its tail.", "These states are calculated without spin–orbit coupling, which would split Au 5d."], "caution": "Some of these results are doubtful; see the notes after them.", "values": {"filled_shells": {"Au 5d": {"electrons_per_atom": 9.9, "centre_eV": -4.59, "lower_mark_eV": -4.9, "upper_mark_eV": -4.3}}, "states_at_the_fermi_level_per_eV_per_atom": 0.3, "mean_states_per_eV_per_atom_in_ranges_from_the_fermi_level": {"−1.5 to 0 eV": 0.29, "−0.3 to 0 eV": 0.28, "0 to 0.3 eV": 0.35, "0 to 1.5 eV": 0.34}, "shares_at_the_fermi_level_percent": {"Au 5d": 3, "the rest": 97}, "states_at_the_fermi_level_per_eV_per_atom_of_its_element": {"Au 5d": 0.032}}, "structure": {"cell": {"a": 6.257}, "sites": [["Li", "4a", 0, 0, 0], ["Li", "8c", 0.25, 0.25, 0.25], ["Au", "4b", 0.5, 0.5, 0.5]], "relaxed_in": "r²SCAN", "starting_structure": "a measured one from the Crystallography Open Database"}, "ground_state": {"method": "r²SCAN", "program": "our DFT code", "energy_above_hull_meV_per_atom": 0, "magnetic_order": "none"}, "notes_on_the_results": {"notes": ["Within 1.5 eV of the Fermi level the density of states, per eV and atom and averaged over about 0.1 eV, is highest (0.44) at −1.10 eV. It stays above half of that from −1.43 to −0.83 eV. Within 1.5 eV of the Fermi level it is lowest (0.18) at −0.70 eV.", "The rest of the states lies in shells that aren't named, such as most elements' outer s, or in no orbital, as between the atoms. At the Fermi level it is so large that the named shells are a poor description. Most metals' empty p shells aren't projected on, so their neighbours' counts and shares take in part of that weight."]}, "run_times": {"this_property": ["Our DFT code, r²SCAN single point with density of states (4 atoms, 10×10×10 k-mesh, 18×18×18 k-mesh for the density of states): 5 s on 4 vCPUs (AMD EPYC)."]}}